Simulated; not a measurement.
{"series": "The hops that limit the travel of guests between the sites in β-Si3N4, at the charge -1", "what_changes": "the guest", "about": "These values are gathered from the members' own records, and the series may have further members that aren't given here. A pair of members is compared in the methods that have both. The methods disagree on it if two put it in opposite orders, each by more than any stated margin, and it's otherwise too close to tell if one is within that margin. Signs are counted likewise. A percentage is null where the mean size is within the margin. Agreement between methods doesn't show that they're right.", "quantities": [{"quantity": "the migration volume, in Å³", "methods_and_checks": ["Plane-wave PAW DFT, from supercells' stresses, with each method on its own lattice. This kind missed its check against measurements. The main methods missed five measured migration volumes, all small, by 93% of their mean size on average. Only one was in a host with a gap, germanium, where r²SCAN has the right sign but over twice the size. No saddle's anisotropy was checked. A migration volume can depend on the supercell's size, mostly in oxides and Ge. In r²SCAN a larger supercell changed 13 of 77 migration volumes by over 10% and 0.5 Å³, with a median of 19% among those. Ten of them were among the 32 in oxides, and two among the five in Ge."], "members": [{"member": "an interstitial As", "r²SCAN": -1.6, "HSE06": -1.6, "PBEsol": -1.5}, {"member": "an interstitial Au", "r²SCAN": -0.3, "HSE06": -0.2, "PBEsol": -0.3}, {"member": "an interstitial B", "r²SCAN": 4.6, "HSE06": 4.4, "PBEsol": 3.9}, {"member": "an interstitial H", "r²SCAN": -4.5, "HSE06": -4.6, "PBEsol": -4.8}, {"member": "an interstitial P", "r²SCAN": -1.7, "HSE06": -1.8, "PBEsol": -1.8}], "agreement": {"margin": 0.7, "all methods": {"on_each_member's_sign": {"agree": 4, "disagree": 0, "too_close_to_tell": 1}, "on_each_pair's_order": {"agree": 9, "disagree": 0, "too_close_to_tell": 1}}, "HSE06 against r²SCAN": {"on_each_member's_sign": {"agree": 4, "disagree": 0, "too_close_to_tell": 1}, "on_each_pair's_order": {"agree": 9, "disagree": 0, "too_close_to_tell": 1}, "mean_difference": -0.06, "mean_absolute_difference_as_percent_of_the_mean_size": 3.9, "mean_absolute_difference_in_changes_between_members_as_percent_of_their_mean_size": 3.6}, "PBEsol against r²SCAN": {"on_each_member's_sign": {"agree": 4, "disagree": 0, "too_close_to_tell": 1}, "on_each_pair's_order": {"agree": 9, "disagree": 0, "too_close_to_tell": 1}, "mean_difference": -0.2, "mean_absolute_difference_as_percent_of_the_mean_size": 9.4, "mean_absolute_difference_in_changes_between_members_as_percent_of_their_mean_size": 9.7}}}]}